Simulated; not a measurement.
{"material": "amorphous SiO₂/largely crystalline HfO₂ with an oxide layer of 50% Ga and 50% Sc, at 3.6×10¹⁴ cations/cm²", "family": "thinner and thicker dipole layers between amorphous silica and largely crystalline hafnia", "design": {"dopant": "Sc", "codopant": "Ga", "share": 50, "cations": 4}, "added_cations_1e14_per_cm2": {"Ga": 1.81, "Sc": 1.81}, "method": "Learned potentials made this structure. NEP89 quenched the two films, and PET-MAD relaxed them, and then, with every mass set to 25 u, melted the middle of the stack at 5000 K, held it at 3200 K for 4.5 ps, cooled it to 1400 K in 9 ps and then to 100 K, and relaxed it. r²SCAN at 500 eV (PAW, Γ point, dipole correction) then relaxed it for up to 12 steps, towards 0.12 eV/Å. Atoms tagged 0 stayed where the potentials put them, and those tagged 2 moved as one body. The undoped stacks' and crystalline oxides' values were calculated beforehand in the DFT code, with the same PAW files. A threshold shift is the vacuum step of a blank, which is the same stack with a layer of HfO₂, less this stack's. The blank's layer has as many cations as this one. What HSE06 adds to the blank is taken from a blank with eight. No cell was tested for whether bonds still join the silica to the hafnia.", "check_against_measurements": "At this dose the method failed its check. With La, Al and Y, mean shifts from the blank were 0.165 V off, where predicting no shift gives 0.166, though the three came out in the measured order. From the stack with no layer, which wasn't the check's zero, they were 0.05 V off. The measured values were interpolated or scaled from other doses, and the other elements and quantities are unchecked at this one. No measured shift was compared for Ga. Measured with Sc alone, in other stacks: −0.05 V for a whole film of its oxide, with fixed charge taken out (Adachi et al., ECS Transactions 11(4), 157, 2007).", "limits": "There is no silicon channel, gate metal or fixed charge, and the layer was put at the interface by hand. The potentials have no explicit long-range electrostatics. PET-MAD's energies favour large dipoles more than r²SCAN's do, so it probably exaggerates differences between layers. The slab's free faces can set its gap. The melt's height is fixed by an assumed volume for each oxide, which the added thickness mostly repeats.", "note": "This is one small glass. Its step scatters from glass to glass by 0.6 to 1.2 V, depending on the layer, so only the mean of many is a prediction. A state's shares are as the DFT code divides it among the atoms, and another division would give other shares.", "zero_of_the_shifts": "The blank only adds HfO₂ to HfO₂, which should shift nothing, yet its vacuum step lies 0.21 ± 0.05 V from that of the stack with no layer, for an unknown cause. So the zero of these shifts is unsure by about that much, and those from the blank were mostly more negative than the measured ones. This layer's mean shift is negative from the blank and positive from the stack with no layer, so the calculation doesn't show which way it moves a threshold.", "threshold_shift_of_all_cells_V": {"mean": -0.055, "standard_error": 0.077, "cells": 127, "mean_from_the_stack_with_no_layer": 0.153}, "r2SCAN": {"vacuum_step_hafnia_less_silica_eV": -0.893, "slab_gap_eV": 4.138, "highest_filled_state_shares": {"O": 0.95, "Si": 0.0, "Hf": 0.05, "Ga": 0.0, "Sc": 0.0}, "lowest_empty_state_shares": {"O": 0.39, "Si": 0.0, "Hf": 0.6, "Ga": 0.0, "Sc": 0.0}, "threshold_shift_V": -0.487, "largest_force_left_eV_per_angstrom": 0.081, "dopants": {"Ga": {"effective_coordination_number": 4.34, "oxygen_bond_angstrom": 1.888, "share_of_its_oxygens_on_Si": 0.56, "share_of_its_oxygens_on_Hf": 0.67}, "Sc": {"effective_coordination_number": 3.61, "oxygen_bond_angstrom": 1.995, "share_of_its_oxygens_on_Si": 0.71, "share_of_its_oxygens_on_Hf": 0.43}}, "Si_O_Si_bridges": 38, "oxygens_on_one_Si": 20, "O_O_bonds": 0}, "structure_from_the_learned_potentials": {"cell_angstrom": [10.5, 10.5, 28.0], "elements": "O O Si O O O O O O O Si O O O Si Si O O Si Si O O Si Si O O Si O Si Si O Si Si Si Si Si O Si Si O Si O Si O O O O O Si O O O O O O Si O O O O O O O Si O O Si O O O O O Hf O O Hf O O O O O Hf Hf Hf O Hf O O O O Hf O O O Hf O O Hf Hf O O O O O O O Hf O O O Hf Hf Hf O O O O O O O O Hf O O O Hf Hf Hf O Hf O Hf O O Hf O O O O Hf Hf Hf O O O O Ga O Ga Sc O O O Sc", "tags": "0101110100101101000010010111110001110000000001010000111101111101111110002112122122111122222122111122112112122111211221212211211212222112112212211111111111", "positions_angstrom": [[8.918, 8.432, 8.601], [3.863, 3.085, 14.004], [9.775, 1.052, 7.367], [8.208, 10.182, 10.393], [1.177, 1.363, 12.458], [6.01, 0.018, 11.257], [4.837, 8.443, 8.199], [10.297, 10.004, 17.087], [6.283, 1.078, 8.814], [0.777, 1.049, 6.78], [4.693, 1.335, 17.694], [5.702, 6.305, 5.77], [3.891, 0.38, 12.653], [5.008, 6.629, 10.209], [7.134, 6.383, 6.642], [0.683, 1.268, 14.0], [3.78, 4.45, 5.515], [2.109, 9.531, 5.655], [1.842, 8.138, 6.496], [5.511, 2.351, 8.169], [3.492, 5.96, 12.328], [2.535, 3.349, 7.469], [4.111, 5.93, 6.166], [8.51, 3.508, 10.723], [6.579, 3.515, 7.946], [7.122, 6.916, 12.522], [0.983, 2.573, 11.392], [1.871, 5.338, 14.879], [0.105, 8.924, 13.544], [9.532, 9.794, 9.499], [4.159, 5.885, 7.79], [8.142, 3.76, 7.668], [2.794, 3.078, 9.038], [7.454, 5.474, 13.151], [4.02, 7.162, 11.368], [1.154, 8.08, 11.105], [8.94, 2.442, 7.067], [2.239, 0.499, 6.353], [9.228, 8.556, 7.01], [8.087, 7.658, 6.241], [5.133, 6.892, 8.633], [8.111, 5.044, 6.643], [3.501, 2.99, 6.204], [4.367, 2.756, 9.238], [4.866, 2.257, 6.694], [9.919, 2.803, 11.063], [2.849, 6.98, 5.847], [4.72, 8.479, 12.02], [3.508, 9.333, 8.528], [3.264, 0.193, 7.634], [6.653, 6.576, 8.185], [2.259, 8.384, 8.065], [0.348, 9.147, 10.145], [2.687, 7.708, 10.586], [1.355, 8.928, 12.464], [4.461, 10.007, 11.461], [0.204, 7.961, 6.553], [2.529, 4.567, 9.695], [7.432, 2.268, 10.768], [6.751, 9.692, 14.105], [9.948, 4.674, 16.453], [10.368, 10.406, 14.202], [8.663, 4.085, 9.179], [7.003, 0.823, 10.249], [3.706, 9.989, 10.025], [0.583, 6.578, 11.262], [7.243, 9.161, 15.525], [1.839, 2.172, 10.035], [8.029, 4.516, 11.893], [9.102, 10.183, 6.758], [2.8, 1.732, 5.422], [9.939, 0.973, 8.987], [10.335, 7.974, 22.151], [3.119, 1.918, 17.763], [8.274, 2.623, 17.956], [6.834, 2.726, 22.154], [3.104, 6.577, 17.657], [1.588, 4.02, 22.526], [3.335, 1.251, 20.764], [5.118, 7.902, 18.65], [10.333, 9.226, 20.568], [3.335, 2.725, 22.152], [3.04, 8.423, 18.677], [10.235, 8.564, 18.521], [2.017, 1.032, 15.029], [4.069, 5.05, 14.322], [8.585, 1.58, 22.578], [3.335, 6.502, 20.766], [6.836, 6.501, 20.766], [8.583, 9.269, 22.526], [8.585, 5.389, 21.053], [8.527, 10.317, 19.004], [10.336, 6.504, 20.762], [1.584, 1.578, 22.576], [1.569, 0.476, 17.145], [7.553, 10.332, 16.676], [2.495, 9.085, 16.801], [10.222, 3.808, 18.247], [3.335, 7.975, 22.153], [5.084, 1.579, 22.577], [0.126, 7.11, 17.082], [5.386, 2.71, 18.198], [10.334, 1.252, 20.765], [8.416, 8.057, 15.378], [4.248, 4.581, 16.399], [5.085, 6.829, 22.578], [5.07, 6.579, 17.01], [6.834, 9.224, 20.569], [10.334, 3.976, 20.571], [1.384, 7.665, 19.261], [6.942, 4.073, 18.42], [6.793, 9.127, 18.377], [6.836, 7.974, 22.153], [1.593, 4.449, 18.623], [10.412, 2.566, 14.481], [5.081, 4.02, 22.526], [8.581, 4.021, 22.528], [4.008, 6.916, 15.254], [6.835, 1.252, 20.766], [4.856, 0.917, 16.14], [8.587, 6.828, 22.578], [5.085, 0.139, 21.053], [8.679, 5.062, 18.917], [1.732, 10.274, 18.973], [3.334, 3.975, 20.568], [3.506, 4.046, 18.197], [3.92, 1.262, 14.407], [1.584, 0.139, 21.05], [5.105, 5.17, 18.884], [5.084, 5.389, 21.054], [5.084, 9.269, 22.526], [8.583, 0.14, 21.053], [6.834, 3.974, 20.57], [8.68, 5.465, 14.299], [1.936, 7.098, 15.918], [1.583, 9.27, 22.524], [0.187, 1.943, 17.586], [6.021, 4.995, 13.816], [3.335, 9.224, 20.569], [10.335, 2.725, 22.154], [8.768, 6.438, 16.469], [1.584, 5.39, 21.054], [1.584, 6.829, 22.578], [5.133, 0.117, 18.708], [6.926, 5.535, 16.956], [1.362, 3.922, 12.25], [1.918, 5.314, 11.205], [0.691, 7.922, 14.646], [8.97, 0.9, 17.537], [7.392, 8.789, 12.444], [6.136, 8.355, 16.47], [8.341, 7.778, 18.187], [9.292, 8.623, 12.687], [0.051, 4.492, 14.466]]}, "structure_after_r2SCAN": {"cell_angstrom": [10.5, 10.5, 28.0], "elements": "O O Si O O O O O O O Si O O O Si Si O O Si Si O O Si Si O O Si O Si Si O Si Si Si Si Si O Si Si O Si O Si O O O O O Si O O O O O O Si O O O O O O O Si O O Si O O O O O Hf O O Hf O O O O O Hf Hf Hf O Hf O O O O Hf O O O Hf O O Hf Hf O O O O O O O Hf O O O Hf Hf Hf O O O O O O O O Hf O O O Hf Hf Hf O Hf O Hf O O Hf O O O O Hf Hf Hf O O O O Ga O Ga Sc O O O Sc", "tags": "0101110100101101000010010111110001110000000001010000111101111101111110002112122122111122222122111122112112122111211221212211211212222112112212211111111111", "positions_angstrom": [[8.918, 8.432, 8.601], [3.787, 3.055, 13.769], [9.775, 1.052, 7.367], [8.208, 10.185, 10.359], [1.149, 1.295, 12.347], [6.002, -0.05, 11.204], [4.837, 8.443, 8.199], [10.242, 9.926, 16.902], [6.283, 1.078, 8.814], [0.777, 1.049, 6.78], [4.633, 1.299, 17.509], [5.702, 6.305, 5.77], [3.857, 0.355, 12.574], [5.017, 6.6, 10.199], [7.134, 6.383, 6.642], [0.625, 1.196, 13.875], [3.78, 4.45, 5.515], [2.109, 9.531, 5.655], [1.842, 8.138, 6.496], [5.511, 2.351, 8.169], [3.416, 5.928, 12.244], [2.535, 3.349, 7.469], [4.111, 5.93, 6.166], [8.49, 3.467, 10.695], [6.579, 3.515, 7.946], [7.107, 6.891, 12.395], [0.94, 2.532, 11.326], [1.839, 5.238, 14.73], [0.083, 8.849, 13.397], [9.54, 9.801, 9.482], [4.159, 5.885, 7.79], [8.142, 3.76, 7.668], [2.794, 3.078, 9.038], [7.417, 5.46, 13.047], [3.984, 7.13, 11.313], [1.156, 8.069, 11.009], [8.94, 2.442, 7.067], [2.239, 0.499, 6.353], [9.228, 8.556, 7.01], [8.087, 7.658, 6.241], [5.133, 6.892, 8.633], [8.111, 5.044, 6.643], [3.501, 2.99, 6.204], [4.367, 2.756, 9.238], [4.866, 2.257, 6.694], [9.875, 2.722, 11.013], [2.849, 6.98, 5.847], [4.673, 8.434, 11.991], [3.508, 9.333, 8.528], [3.264, 0.193, 7.634], [6.653, 6.576, 8.185], [2.259, 8.384, 8.065], [0.391, 9.168, 10.057], [2.685, 7.682, 10.491], [1.384, 8.902, 12.375], [4.454, 9.955, 11.431], [0.204, 7.961, 6.553], [2.526, 4.56, 9.682], [7.392, 2.249, 10.776], [6.745, 9.679, 13.901], [9.922, 4.607, 16.253], [10.352, 10.311, 14.102], [8.663, 4.085, 9.179], [6.99, 0.805, 10.242], [3.685, 9.986, 10.011], [0.554, 6.58, 11.157], [7.208, 9.119, 15.317], [1.818, 2.159, 9.984], [8.036, 4.494, 11.841], [9.102, 10.183, 6.758], [2.8, 1.732, 5.422], [9.939, 0.973, 8.987], [10.281, 7.902, 21.92], [3.056, 1.862, 17.54], [8.204, 2.565, 17.715], [6.781, 2.654, 21.922], [3.06, 6.476, 17.461], [1.534, 3.947, 22.294], [3.281, 1.178, 20.533], [5.07, 7.849, 18.423], [10.28, 9.153, 20.336], [3.281, 2.652, 21.92], [2.988, 8.344, 18.468], [10.175, 8.474, 18.309], [1.965, 1.017, 14.887], [4.024, 4.993, 14.17], [8.531, 1.508, 22.346], [3.281, 6.429, 20.534], [6.782, 6.428, 20.534], [8.53, 9.197, 22.294], [8.532, 5.316, 20.822], [8.457, 10.27, 18.778], [10.282, 6.431, 20.53], [1.53, 1.506, 22.344], [1.508, 0.402, 16.951], [7.508, 10.286, 16.464], [2.423, 9.002, 16.58], [10.164, 3.743, 18.034], [3.281, 7.903, 21.921], [5.031, 1.506, 22.346], [0.072, 7.038, 16.88], [5.311, 2.666, 18.038], [10.281, 1.18, 20.534], [8.383, 8.02, 15.165], [4.234, 4.513, 16.197], [5.032, 6.756, 22.346], [5.042, 6.533, 16.808], [6.78, 9.152, 20.338], [10.28, 3.904, 20.34], [1.336, 7.588, 19.044], [6.886, 4.017, 18.189], [6.745, 9.079, 18.153], [6.782, 7.901, 21.921], [1.53, 4.369, 18.412], [10.324, 2.49, 14.314], [5.027, 3.947, 22.295], [8.528, 3.948, 22.296], [3.95, 6.87, 15.075], [6.781, 1.179, 20.534], [4.865, 0.913, 15.956], [8.534, 6.756, 22.346], [5.031, 0.066, 20.821], [8.624, 4.998, 18.684], [1.711, 10.198, 18.757], [3.281, 3.903, 20.336], [3.452, 4.013, 17.993], [3.861, 1.266, 14.282], [1.53, 0.067, 20.819], [5.065, 5.127, 18.663], [5.031, 5.317, 20.822], [5.03, 9.197, 22.294], [8.53, 0.068, 20.821], [6.781, 3.902, 20.338], [8.631, 5.452, 14.191], [1.886, 7.016, 15.74], [1.529, 9.197, 22.292], [0.122, 1.868, 17.381], [5.985, 4.971, 13.682], [3.281, 9.151, 20.337], [10.281, 2.652, 21.922], [8.72, 6.372, 16.24], [1.53, 5.317, 20.822], [1.53, 6.756, 22.346], [5.062, 0.062, 18.495], [6.876, 5.485, 16.726], [1.271, 3.894, 12.186], [1.858, 5.297, 11.164], [0.597, 7.745, 14.431], [8.912, 0.845, 17.307], [7.408, 8.759, 12.276], [6.091, 8.312, 16.241], [8.276, 7.717, 17.97], [9.32, 8.615, 12.453], [0.017, 4.426, 14.282]]}, "run_times": ["melt and quench of 2 cells with the learned potential PET-MAD, 64 runs (154 atoms): 1,962 to 5,348 s each on 4 vCPUs (AMD EPYC, Intel Xeon).", "r²SCAN relaxation, 128 runs (154 atoms): 89 to 797 s each on 16 vCPUs (AMD EPYC, Intel Xeon).", "HSE06 single point, 4 runs (154 atoms): 390 to 873 s each on 16 vCPUs (AMD EPYC, Intel Xeon)."]}